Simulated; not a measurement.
{"formula": "TaNiTe2", "space_group": "Pmna", "property": "plasma frequency and Fermi velocity", "method": {"name": "r²SCAN+rVV10", "program": "The DFT code and BoltzTraP2 26.3.1", "known_error": "In our tests on 28 metals, its plasma frequencies missed the measured ones by 13% in the median and were mostly too high, most of all in the magnets Fe and FeSn, at 1.7 and 2.6 times the measured."}, "notes": ["BoltzTraP2 interpolated the bands from 1782 irreducible k-points. The sums over the Fermi surface are at 300 K, without spin–orbit coupling. The plasma frequency is Drude's, unscreened. All electrons are taken to have one mean free path λ, which isn't calculated. Correlations that make electrons heavier are left out."], "values": {"plasma_frequency_eV": 1.98, "rms_fermi_velocity_1e5_m_per_s": 2.9, "resistivity_times_mean_free_path_1e-16_ohm_m2": 38.9, "lowest_plasma_frequency_eV": 1.13, "highest_plasma_frequency_eV": 2.96, "resistivity_times_mean_free_path_along_best_axis_1e-16_ohm_m2": 18.6, "resistivity_times_mean_free_path_along_worst_axis_1e-16_ohm_m2": 92.0}, "structure": {"cell": {"a": 7.891, "b": 7.36, "c": 6.24}, "sites": [["Ni", "4h", 0, 0.1166, 0.1435], ["Ta", "4e", 0.2946, 0, 0], ["Te", "4g", 0.25, 0.3158, 0.25], ["Te", "4h", 0, 0.2219, 0.7491]], "relaxed_in": "r²SCAN+rVV10", "starting_structure": "a calculated one from the Materials Project"}, "ground_state": {"method": "r²SCAN+rVV10", "program": "dft", "energy_above_hull_meV_per_atom": 0, "magnetic_order": "none"}, "notes_on_the_results": {"notes": ["The plasma frequency is 2.96 eV along c, 1.30 along a and 1.13 along b, with a root mean square of 1.98.", "The resistivity times λ is 18.6 × 10⁻¹⁶ Ω m² along c, 79.7 along a and 92.0 along b, with a harmonic mean of 38.9."]}, "run_times": {"this_property": ["r²SCAN+rVV10 single point with band energies, 10 runs (16 atoms, 120 k-points): from 15 s (bands at 50 k-points) to 74 s (bands at 891 k-points) on 16 vCPUs (AMD EPYC), summing to 6.5 min.", "BoltzTraP2, band interpolation and Boltzmann transport, 5 runs (16 atoms): from 3 s (5 bands, 50 irreducible k-points) to 15 s (7 bands, 1,782 irreducible k-points) on 4 vCPUs (AMD EPYC), summing to 28 s.", "Together these used 1.8 vCPU-hours."]}}